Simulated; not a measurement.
{"formula": "CsSrVO4", "space_group": "P2_1/m", "property": "band gap under pressure", "method": {"name": "r²SCAN, from cells of slightly less and more volume with the shape and atoms relaxed, at 0 K", "program": "dft", "known_error": "In our tests of r²SCAN on nine mostly stiff crystals without moments, the gap's dE/d ln V was on average 1.0 eV from the measured one and its dE/dP 7 meV per GPa, though a soft crystal's error per GPa can be many times that."}, "notes": ["The remaining notes are on the crystal's structure and ground state.", "In a chromate or an alkali metal's vanadate, the gap in r²SCAN can be too wide, as four were by 15 to 23% in our tests."], "caution": "Some of these results are doubtful; see the notes after them.", "structure": {"cell": {"a": 6.13, "b": 5.992, "c": 7.959, "beta": 106.5}, "sites": [["Cs", "2e", 0.2117, 0.25, 0.4321], ["Sr", "2e", 0.2768, 0.25, 0.948], ["V", "2e", 0.7374, 0.25, 0.8391], ["O", "2e", 0.9061, 0.25, 0.7006], ["O", "2e", 0.9155, 0.25, 0.0461], ["O", "4f", 0.4405, 0.5231, 0.1859]], "relaxed_in": "r²SCAN", "starting_structure": "a calculated one from the Alexandria database"}, "values": {"gap_slope_with_pressure_meV_per_GPa": 0.3, "gap_slope_with_log_volume_eV": -0.01, "least_direct_gap_slope_with_log_volume_eV": -0.43, "hydrostatic_bulk_modulus_GPa": 26.1}, "ground_state": {"method": "r²SCAN", "program": "dft", "energy_above_hull_meV_per_atom": 22, "band_gap_eV": 4.45, "magnetic_order": "none"}, "notes_on_the_results": {"notes": ["With 2% less and more volume (steps of 0.02 in ln V), and the shape and atoms relaxed, the pressure changes by +0.56 and −0.49 GPa, which is a bulk modulus of 26.1 GPa. Each 1% of volume changes a by 0.21%, b by 0.42% and c by 0.29%, and the angles too.", "The r²SCAN gap changes by 0 meV when squeezed and by −1 meV when stretched, so dE/d ln V is −0.01 eV and dE/dP is 0.3 meV per GPa.", "The least direct gap changes by +9 meV when squeezed and by −8 meV when stretched, so its dE/d ln V is −0.43 eV and its dE/dP is 16.3 meV per GPa.", "In this method a strain lowers the structure's energy, so it is mechanically unstable, and these results are for it with its symmetry kept.", "A slope of under 1 eV in the volume is within the method's error, so even its sign is unsure."]}, "run_times": {"this_property": ["r²SCAN relaxation in a fixed cell, 7 runs (14 atoms, 150 k-points): from 12 s (3 steps) to 23 s (5 steps) on 16 vCPUs (Intel Xeon), summing to 2.1 min.", "r²SCAN single point with band energies, 3 runs (14 atoms, 36 k-points, bands at 60 k-points): 6 to 7 s each on 16 vCPUs (Intel Xeon), summing to 19 s.", "Together these used 39 vCPU-minutes."]}}